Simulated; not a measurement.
{"material": "amorphous SiO₂/largely crystalline HfO₂ with an oxide layer of Mg, at 10.9×10¹⁴ cations/cm²", "family": "thinner and thicker dipole layers between amorphous silica and largely crystalline hafnia", "design": {"dopant": "Mg", "codopant": null, "share": 50, "cations": 12}, "added_cations_1e14_per_cm2": {"Mg": 10.88}, "method": "Learned potentials made this structure. NEP89 quenched the two films, and PET-MAD relaxed them, and then, with every mass set to 25 u, melted the middle of the stack at 5000 K, held it at 3200 K for 4.5 ps, cooled it to 1400 K in 9 ps and then to 100 K, and relaxed it. r²SCAN at 500 eV (PAW, Γ point, dipole correction) then relaxed it for up to 12 steps, towards 0.12 eV/Å. Atoms tagged 0 stayed where the potentials put them, and those tagged 2 moved as one body. The undoped stacks' and crystalline oxides' values were calculated beforehand in the DFT code, with the same PAW files. A threshold shift is the vacuum step of a blank, which is the same stack with a layer of HfO₂, less this stack's. The blank's layer has as many cations as this one. What HSE06 adds to the blank is taken from a blank with eight. No cell was tested for whether bonds still join the silica to the hafnia.", "check_against_measurements": "At this dose the method failed its check. With La, Al and Y, mean shifts from the blank were 0.37 V off, where predicting no shift gives 0.29, though the three came out in the measured order. From the stack with no layer, which wasn't the check's zero, they were 0.20 V off. The measured values were interpolated or scaled from other doses, and the other elements and quantities are unchecked at this one. Measured with Mg alone, in other stacks: −0.2 V (Ritzenthaler et al., ICICDT 2015) and −0.5 V (Sato et al., VLSI Symposium 2008), both at unknown doses.", "limits": "There is no silicon channel, gate metal or fixed charge, and the layer was put at the interface by hand. The potentials have no explicit long-range electrostatics. PET-MAD's energies favour large dipoles more than r²SCAN's do, so it probably exaggerates differences between layers. The slab's free faces can set its gap. The melt's height is fixed by an assumed volume for each oxide, which the added thickness mostly repeats.", "note": "This is one small glass. Its step scatters from glass to glass by 0.6 to 1.2 V, depending on the layer, so only the mean of many is a prediction. A state's shares are as the DFT code divides it among the atoms, and another division would give other shares.", "zero_of_the_shifts": "The blank only adds HfO₂ to HfO₂, which should shift nothing, yet its vacuum step lies 0.41 ± 0.05 V from that of the stack with no layer, for an unknown cause. So the zero of these shifts is unsure by about that much, and those from the blank were mostly more negative than the measured ones.", "threshold_shift_of_all_cells_V": {"mean": -0.498, "standard_error": 0.091, "cells": 128, "mean_from_the_stack_with_no_layer": -0.088}, "r2SCAN": {"vacuum_step_hafnia_less_silica_eV": -1.344, "slab_gap_eV": 3.915, "highest_filled_state_shares": {"O": 0.94, "Si": 0.0, "Hf": 0.04, "Mg": 0.02}, "lowest_empty_state_shares": {"O": 0.44, "Si": 0.01, "Hf": 0.53, "Mg": 0.03}, "threshold_shift_V": -0.432, "largest_force_left_eV_per_angstrom": 0.896, "dopants": {"Mg": {"effective_coordination_number": 4.14, "oxygen_bond_angstrom": 2.019, "share_of_its_oxygens_on_Si": 0.41, "share_of_its_oxygens_on_Hf": 0.73}}, "Si_O_Si_bridges": 40, "oxygens_on_one_Si": 16, "O_O_bonds": 0}, "structure_from_the_learned_potentials": {"cell_angstrom": [10.5, 10.5, 29.0], "elements": "O Si O Si O O O O O O Si O Si O O O O Si O Si O O O Si O O Si O O O O Si Si Si O O Si O Si O O O O O O O Si Si Si O Si O Si Si O Si O O O O Si O Si Si O O O O O O Si O O Hf O O O O O O O Hf O O Hf O O Hf Hf Hf Hf O O O O O Hf O O O O O Hf O Hf Hf Hf O Hf O Hf Hf O O O Hf O Hf Hf O O O O Hf O O O O O O Hf O O Hf O O Hf O O Hf Hf O O O O O Mg O O O O Mg Mg O Mg O Mg O Mg O O Mg O Mg Mg Mg Mg Mg", "tags": "100011000101101101011011100110011111000111001110001001111000010000000100112112122211122211122211212112212121122112112112212212222112221121122211111111111111111111111111", "positions_angstrom": [[0.798, 3.368, 10.35], [8.499, 0.38, 6.64], [6.005, 5.307, 8.233], [9.253, 5.872, 7.175], [8.234, 3.706, 14.092], [6.778, 3.492, 10.245], [2.183, 1.842, 8.421], [8.112, 10.235, 8.084], [0.698, 2.908, 6.501], [6.243, 9.033, 9.543], [9.8, 2.844, 7.348], [0.774, 4.965, 12.685], [0.995, 1.923, 9.557], [5.594, 0.103, 7.614], [4.869, 4.361, 12.826], [9.097, 1.041, 14.045], [1.512, 9.627, 8.09], [6.372, 8.077, 10.818], [10.091, 1.973, 8.684], [9.138, 7.32, 10.043], [4.395, 4.22, 10.034], [7.318, 10.379, 5.628], [6.743, 0.999, 9.892], [3.886, 4.515, 11.549], [7.608, 7.084, 10.6], [7.854, 5.862, 6.343], [1.434, 7.113, 6.326], [0.765, 10.264, 13.264], [2.687, 8.31, 10.126], [1.994, 0.681, 6.061], [9.397, 4.352, 7.714], [0.098, 6.458, 12.519], [0.249, 1.192, 13.788], [1.095, 3.609, 11.916], [2.59, 7.581, 17.67], [5.016, 7.189, 10.774], [5.011, 2.874, 6.425], [5.503, 6.865, 6.125], [4.252, 7.87, 6.133], [9.872, 6.247, 11.07], [1.048, 7.753, 12.488], [1.464, 0.808, 10.665], [9.069, 6.907, 8.439], [4.816, 9.271, 5.417], [9.753, 8.756, 10.292], [3.048, 5.922, 11.543], [6.504, 2.068, 11.032], [2.5, 8.381, 8.481], [2.096, 2.129, 6.817], [8.59, 2.023, 6.618], [3.521, 7.473, 11.328], [5.71, 4.23, 5.844], [5.738, 3.947, 9.109], [3.101, 7.083, 16.133], [1.911, 9.912, 15.869], [7.924, 2.207, 13.68], [2.496, 10.208, 18.714], [1.685, 7.072, 7.946], [0.053, 6.23, 6.207], [9.991, 10.393, 6.334], [1.025, 9.971, 6.56], [5.058, 1.83, 11.718], [6.66, 10.376, 8.796], [6.28, 5.552, 6.632], [3.852, 8.416, 7.6], [5.303, 1.534, 5.543], [3.381, 3.003, 6.391], [5.571, 2.79, 7.97], [1.128, 8.597, 5.731], [0.442, 2.393, 12.742], [5.718, 0.02, 5.991], [2.946, 6.941, 5.64], [6.281, 6.457, 14.17], [2.82, 1.192, 15.749], [6.416, 9.181, 21.763], [8.192, 10.446, 19.931], [3.338, 1.23, 13.844], [6.414, 3.934, 21.764], [1.112, 5.455, 19.865], [8.166, 3.608, 23.575], [8.166, 8.859, 23.576], [4.664, 5.048, 22.058], [4.41, 0.376, 16.7], [1.231, 2.549, 19.747], [1.084, 3.939, 18.299], [9.915, 9.182, 21.76], [1.172, 1.166, 23.523], [8.164, 10.297, 22.05], [3.156, 6.409, 19.418], [2.992, 1.516, 19.414], [5.544, 8.267, 13.968], [9.918, 1.207, 21.569], [4.666, 1.166, 23.522], [2.912, 3.935, 21.765], [6.732, 9.417, 15.064], [10.363, 5.689, 17.58], [4.666, 10.296, 22.051], [2.442, 2.436, 17.44], [1.163, 3.606, 23.583], [0.768, 1.704, 15.246], [9.58, 6.556, 13.847], [6.415, 6.458, 21.573], [2.914, 7.712, 23.154], [8.379, 0.375, 16.553], [2.914, 2.459, 23.15], [6.406, 6.392, 19.375], [9.915, 2.461, 23.151], [4.014, 8.192, 15.358], [4.679, 3.855, 17.45], [1.161, 8.859, 23.577], [1.165, 5.046, 22.057], [9.791, 6.515, 19.333], [6.504, 2.343, 17.452], [2.918, 1.212, 21.562], [7.933, 2.52, 19.724], [1.115, 9.259, 17.603], [4.661, 3.606, 23.578], [8.576, 9.513, 18.21], [6.347, 0.703, 16.246], [9.918, 3.931, 21.764], [8.158, 1.169, 23.52], [4.805, 7.649, 19.08], [1.171, 6.418, 23.526], [1.164, 10.298, 22.049], [4.012, 5.748, 16.181], [2.92, 6.462, 21.57], [2.914, 9.186, 21.768], [9.915, 6.458, 21.573], [8.167, 6.418, 23.528], [2.965, 4.814, 18.227], [6.438, 1.31, 19.421], [6.413, 1.208, 21.564], [4.666, 8.855, 23.576], [6.416, 7.71, 23.155], [9.807, 3.07, 17.836], [8.19, 5.29, 19.867], [9.915, 7.714, 23.152], [4.705, 5.292, 20.003], [6.511, 10.116, 18.068], [6.413, 2.46, 23.148], [8.167, 5.048, 22.055], [4.665, 6.415, 23.532], [10.49, 8.334, 19.069], [4.669, 0.168, 19.974], [9.782, 8.597, 16.425], [6.452, 8.799, 12.258], [10.348, 6.756, 15.792], [4.544, 3.236, 15.549], [4.65, 2.6, 19.127], [1.71, 7.047, 15.295], [7.705, 2.012, 12.1], [9.753, 1.751, 19.65], [3.095, 1.332, 11.852], [2.734, 3.358, 11.937], [4.889, 2.45, 13.66], [6.314, 5.021, 17.867], [8.705, 9.622, 15.056], [7.962, 7.603, 18.732], [7.925, 5.533, 13.64], [6.575, 1.675, 14.428], [10.342, 0.272, 18.184], [4.924, 5.084, 14.627], [3.662, 8.34, 12.708], [9.935, 1.539, 16.687], [0.685, 9.453, 11.326], [7.915, 3.766, 18.267], [4.515, 9.485, 18.353], [2.019, 8.685, 14.037]]}, "structure_after_r2SCAN": {"cell_angstrom": [10.5, 10.5, 29.0], "elements": "O Si O Si O O O O O O Si O Si O O O O Si O Si O O O Si O O Si O O O O Si Si Si O O Si O Si O O O O O O O Si Si Si O Si O Si Si O Si O O O O Si O Si Si O O O O O O Si O O Hf O O O O O O O Hf O O Hf O O Hf Hf Hf Hf O O O O O Hf O O O O O Hf O Hf Hf Hf O Hf O Hf Hf O O O Hf O Hf Hf O O O O Hf O O O O O O Hf O O Hf O O Hf O O Hf Hf O O O O O Mg O O O O Mg Mg O Mg O Mg O Mg O O Mg O Mg Mg Mg Mg Mg", "tags": "100011000101101101011011100110011111000111001110001001111000010000000100112112122211122211122211212112212121122112112112212212222112221121122211111111111111111111111111", "positions_angstrom": [[0.884, 3.443, 10.242], [8.499, 0.38, 6.64], [6.005, 5.307, 8.233], [9.253, 5.872, 7.175], [7.66, 4.192, 13.724], [6.815, 3.499, 10.209], [2.183, 1.842, 8.421], [8.112, 10.235, 8.084], [0.698, 2.908, 6.501], [6.308, 8.936, 9.378], [9.8, 2.844, 7.348], [0.806, 5.039, 12.578], [0.988, 1.944, 9.536], [5.594, 0.103, 7.614], [4.894, 4.412, 12.709], [9.064, 1.997, 14.295], [1.512, 9.627, 8.09], [6.388, 8.056, 10.688], [10.091, 1.973, 8.684], [9.12, 7.384, 10.0], [4.38, 4.213, 9.984], [7.318, 10.379, 5.628], [6.817, 0.94, 9.927], [3.879, 4.556, 11.484], [7.625, 7.015, 10.643], [7.854, 5.862, 6.343], [1.434, 7.113, 6.326], [-0.094, 10.387, 13.305], [2.737, 8.32, 10.087], [1.994, 0.681, 6.061], [9.397, 4.352, 7.714], [0.169, 6.552, 12.379], [0.022, 1.445, 13.748], [1.137, 3.662, 11.823], [2.628, 7.407, 17.334], [5.059, 7.131, 10.674], [5.011, 2.874, 6.425], [5.503, 6.865, 6.125], [4.252, 7.87, 6.133], [9.985, 6.325, 10.92], [0.994, 7.937, 12.4], [1.408, 0.823, 10.646], [9.069, 6.907, 8.439], [4.816, 9.271, 5.417], [9.572, 8.859, 10.294], [3.037, 5.956, 11.441], [6.581, 2.075, 10.999], [2.5, 8.381, 8.481], [2.096, 2.129, 6.817], [8.59, 2.023, 6.618], [3.582, 7.472, 11.221], [5.71, 4.23, 5.844], [5.738, 3.947, 9.109], [3.221, 6.895, 15.83], [1.922, 9.788, 15.512], [7.754, 2.605, 13.594], [2.623, 10.095, 18.312], [1.685, 7.072, 7.946], [0.053, 6.23, 6.207], [9.991, 10.393, 6.334], [1.025, 9.971, 6.56], [5.105, 1.844, 11.601], [6.66, 10.376, 8.796], [6.28, 5.552, 6.632], [3.852, 8.416, 7.6], [5.303, 1.534, 5.543], [3.381, 3.003, 6.391], [5.571, 2.79, 7.97], [1.128, 8.597, 5.731], [0.426, 2.438, 12.578], [5.718, 0.02, 5.991], [2.946, 6.941, 5.64], [6.381, 6.688, 13.848], [2.884, 1.099, 15.484], [6.492, 9.069, 21.406], [8.266, 10.321, 19.592], [3.319, 1.084, 13.579], [6.489, 3.822, 21.407], [1.189, 5.326, 19.538], [8.242, 3.496, 23.218], [8.241, 8.747, 23.219], [4.739, 4.936, 21.701], [4.545, 0.23, 16.295], [1.32, 2.437, 19.464], [1.18, 3.81, 18.018], [9.99, 9.07, 21.402], [1.248, 1.054, 23.166], [8.24, 10.185, 21.693], [3.236, 6.305, 19.073], [3.085, 1.386, 19.078], [5.549, 8.415, 13.761], [9.993, 1.095, 21.212], [4.742, 1.054, 23.165], [2.988, 3.823, 21.408], [6.903, 9.462, 14.68], [10.467, 5.546, 17.254], [4.742, 10.184, 21.694], [2.527, 2.307, 17.203], [1.239, 3.494, 23.226], [0.862, 1.698, 15.091], [9.546, 6.633, 13.613], [6.491, 6.346, 21.216], [2.99, 7.6, 22.797], [8.529, 0.199, 16.18], [2.99, 2.347, 22.793], [6.485, 6.281, 19.002], [9.991, 2.349, 22.794], [4.096, 8.109, 15.165], [4.713, 3.763, 17.142], [1.236, 8.747, 23.22], [1.24, 4.934, 21.7], [9.869, 6.396, 18.988], [6.656, 2.24, 17.137], [2.993, 1.1, 21.205], [8.008, 2.398, 19.441], [1.187, 9.138, 17.3], [4.736, 3.494, 23.221], [8.664, 9.392, 17.874], [6.489, 0.627, 15.915], [9.994, 3.819, 21.407], [8.234, 1.057, 23.163], [4.885, 7.533, 18.68], [1.247, 6.306, 23.169], [1.239, 10.186, 21.692], [4.236, 5.625, 15.85], [2.995, 6.35, 21.213], [2.989, 9.074, 21.411], [9.99, 6.346, 21.216], [8.242, 6.306, 23.171], [3.018, 4.736, 17.861], [6.524, 1.191, 19.078], [6.489, 1.096, 21.207], [4.742, 8.744, 23.219], [6.492, 7.598, 22.798], [9.856, 2.981, 17.593], [8.253, 5.179, 19.522], [9.991, 7.602, 22.795], [4.782, 5.192, 19.643], [6.621, 10.007, 17.717], [6.489, 2.349, 22.791], [8.242, 4.936, 21.698], [4.741, 6.303, 23.175], [10.594, 8.202, 18.774], [4.755, 0.043, 19.611], [9.924, 8.408, 16.172], [6.378, 8.936, 12.0], [10.455, 6.587, 15.525], [4.388, 3.026, 15.353], [4.741, 2.483, 18.803], [1.844, 6.834, 14.961], [7.792, 2.03, 12.073], [9.839, 1.664, 19.335], [3.168, 1.287, 11.628], [2.763, 3.372, 11.898], [4.769, 2.483, 13.484], [6.401, 4.918, 17.503], [8.973, 9.391, 14.717], [8.06, 7.471, 18.36], [7.857, 5.904, 12.874], [6.497, 1.856, 14.267], [10.426, 0.161, 17.882], [5.448, 5.12, 14.402], [3.686, 8.381, 12.554], [9.936, 1.485, 16.434], [0.396, 9.651, 11.355], [7.973, 3.658, 17.992], [4.62, 9.374, 17.947], [2.173, 8.576, 13.9]]}, "run_times": ["melt and quench of 2 cells with the learned potential PET-MAD, 64 runs (168 atoms): 2,048 to 5,435 s each on 4 vCPUs (AMD EPYC, Intel Xeon).", "r²SCAN relaxation, 128 runs (168 atoms): 111 to 1,016 s each on 16 vCPUs (AMD EPYC, Intel Xeon).", "HSE06 single point, 4 runs (168 atoms): 385 to 671 s each on 16 vCPUs (AMD EPYC, Intel Xeon)."]}